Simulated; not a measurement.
{"step": "cyclo[C(CH3)(SiI2)CHCHCHCH]* → (MeCp)* + SiI2*", "abbreviations": {"MeCp": "methylcyclopentadienyl, C6H7"}, "face": "ScSi(010)", "about": "Part of a network of reactions for the thermal atomic layer deposition of ScSi on itself. The slab was cut from the crystal at rev-vdW-DF2's lattice (a = 3.975, b = 9.870, c = 3.658 Å), and is 7.6 Å thick, with its lowest 50% of atoms held and Sc and Si outermost. In rev-vdW-DF2 it had the lowest surface energy of 26 endings of 9 low-index faces that aren't polar, each in its smallest cell, at chemical potentials midway between those of the film's equilibria with its two neighbouring solids. In rev-vdW-DF2's tests of this slab with Cl, CO and an adatom, a finer k-mesh than the energies' moved an energy of adsorption by up to 0.01 eV (0.6%), a wider cell (where the site was the same) by 0.007 eV (0.3%), and more held layers by 0.02 eV (1.1%), where the percentages are of those energies' mean size. Its low work function can bring the program's warning of density in the vacuum, but 7.5 Å more vacuum moved the energies of HN(CH₃)₂, CH₃ and Br by at most 0.001 eV (0.1% of their binding).", "method": "Plane-wave PAW DFT in our DFT code. rev-vdW-DF2 made the structures and vibrations, from starts that learned potentials proposed, and r²SCAN+rVV10, optB88-vdW and RPBE are single points on those structures. optB88-vdW is close kin to rev-vdW-DF2, so their agreement shows little, and RPBE has no dispersion, so it binds large fragments too weakly. A star marks what is adsorbed. Each fragment is alone in its cell on a clean face, where a film that grows is crowded and rough. Energies are electronic, with no zero-point energy unless they say so. The slab is Sc32Si32, with its lowest 32 atoms held, in a cell of 1.16 nm² by 27.5 Å, with a dipole correction. Its k-mesh is 2×2 shifted for structures and 3×3 for energies, which are extrapolated from a Gaussian smearing of 0.2 eV. Each energy had a search for lower electronic states. rev-vdW-DF2's also tested for a magnet, and the other methods have spin only where it found one. Wavenumbers are with the slab held still, so by the reduced mass the stretch of a bond to one of its atoms is too low, by up to about half where that atom is much the lighter. Reactants and products are each at their lowest found, and apart, from runs that aren't among those timed here. Atoms count as bonded within 1.22 times the sum of their covalent radii plus 0.1 Å, and hollows of different stacking aren't told apart.", "search": "The learned potential PET-MAD began 36 scans and 80 guesses with the bonds half made, and refined the lowest. Another learned potential climbed from 32 copies of the lowest tops. DFT tried 5 of the lowest paths, and a lower one may exist. Moves between sites and conformers are taken to be faster than the step. One calculator jumped between all these structures, which is the likely cause of any warning on its trajectory's energy.", "known_errors": ["Against 15 barriers of small molecules on Ru, Rh, Ir and NiAl, derived from measurements (three are those of functionals that match molecular beams, one of them RPBE), the mean absolute error was 0.41 eV (46% of the mean size) in rev-vdW-DF2, 0.50 (55%) in r²SCAN+rVV10, 0.35 (39%) in optB88-vdW and 0.16 (18%) in RPBE. On average rev-vdW-DF2 put the 7 from the gas 0.56 eV (77%) too low, the 5 splittings on the surface 0.29 eV (31%) too low and the 3 recombinations 0.28 eV (22%) too high. In rev-vdW-DF2, 29 differences between them of over 0.2 eV (0.87 on average) were 58% off, and 86% had the right sign. So rev-vdW-DF2 missed our pass mark (0.2 eV and 25%, with differences under 50% off and 85% right in sign). RPBE met it. Trends between faces are barely tested. No measured case had a halogen, a precursor or a large ligand, or was on Mo or a silicide.", "A random 162 steps were searched again on PET-MAD alone, about three times as hard and from another seed. In rev-vdW-DF2 its top was over 0.1 eV lower (about 14% of a typical barrier) in 24, and that much higher in 11. Only 10 of the lower ones were converged saddles that lead to the products, and those were at most 0.5 eV lower.", "As a test of the program alone, VASP made r²SCAN+rVV10 single points on the same structures for 1099 steps of smaller fragments without spin. Its barriers differed from our DFT code's by a mean 0.004 eV (0.6% of their mean size), and by at most 0.03."], "outcome": "On the lowest proposed path DFT couldn't converge this step's saddle, so the barrier is only an estimate, which may be too high or too low. The top is no stationary point: DFT relaxed it with its reacting coordinates held where PET-MAD's path was highest, and with springs on any other bond within the adsorbate that was about to part. Its distances from the slab were held too, as a first relaxation slid away from that point or was otherwise unsound. ", "in_rev-vdW-DF2": {"apart": {"cyclo[C(CH3)(SiI2)CHCHCHCH]*": "I to 1 Sc; I to 2 Sc; C to 1 Sc", "(MeCp)*": "C to 1 Sc (×6)"}, "at_the_top": {"bonds_to_the_slab_Å": {"I7–Sc(s)": [2.86], "I8–Sc(s)": [2.87], "C11–Sc(s)": [2.5], "C13–Sc(s)": [2.53]}, "own_bonds_Å": {"C1–C5": 1.58, "C5–Si6": 2.04, "Si6–I7": 2.71, "Si6–I8": 2.7, "C5–C9": 1.5, "C9–C11": 1.38, "C11–C13": 1.46, "C5–C15": 1.5, "C13–C15": 1.38}, "bader_charge_e": -1.1, "bader_charges_e": {"C1": 0.0, "C5": -0.5, "Si6": 0.92, "I7": -0.55, "I8": -0.55, "C9": -0.1, "C11": -0.19, "C13": -0.18, "C15": -0.09}, "work_function_eV": {"clean": 2.93, "with_it": 3.31}, "d_band_centre_of_the_bonded_atoms_when_clean_eV": 1.38, "largest_move_of_a_slab_atom_Å": 0.13, "wavenumbers_cm-1": "17 26 38 41 72 77 93 96 97 113 179 187 245 276 295 301 321 351 529 570 689 727 764 794 819 863 874 923 943 989 1027 1036 1091 1139 1232 1324 1347 1408 1421 1427 1460 2913 2950 2960 2987 2989 3104 3105"}}, "notes": ["SiI2* has no energy, as it relaxed to SiI* + I*.", "Past the top further bonds part, to give (MeCp)* + 2 I* + Si*, so the path doesn't end at the equation's products, and any backward rate follows only from detailed balance."], "doubts": ["Some of these results are doubtful; see the notes after them."], "notes_on_the_results": {"doubts": ["cyclo[C(CH3)(SiI2)CHCHCHCH]* has a pose 0.57 eV lower in rev-vdW-DF2 that counts as broken, though its Si–I distance is only 3.36 Å, so its energy depends on where a bond is taken to end."]}, "run_times": ["a search for a fragment's poses with the learned potential PET-MAD (80 atoms): 881 s on 16 vCPUs (AMD EPYC).", "a search for a step's saddles with the learned potential PET-MAD (80 atoms): 3,907 s on 16 vCPUs (AMD EPYC).", "rev-vdW-DF2 search for a saddle and its ends in our DFT code, with the learned potential PET-MAD choosing the steps, 2 runs (80 atoms): 1,072 to 8,086 s each on 16 vCPUs (AMD EPYC, Intel Xeon).", "rev-vdW-DF2 relaxation of a slab in our DFT code (64 atoms): 66 s on 16 vCPUs (Intel Xeon).", "rev-vdW-DF2 single point on a slab in our DFT code, with a search for lower electronic states, 3 runs (64 to 80 atoms): 44 to 457 s each on 16 vCPUs (Intel Xeon).", "r²SCAN+rVV10 single point on a slab in our DFT code, with a search for lower electronic states, 2 runs (64 to 80 atoms): 289 to 309 s each on 16 vCPUs (Intel Xeon).", "optB88-vdW single point on a slab in our DFT code, with a search for lower electronic states, 2 runs (64 to 80 atoms): 57 to 72 s each on 16 vCPUs (Intel Xeon).", "RPBE single point on a slab in our DFT code, with a search for lower electronic states, 2 runs (64 to 80 atoms): 38 to 43 s each on 16 vCPUs (AMD EPYC).", "searches for saddles and their ends with a learned potential, and not DFT (80 atoms): 26 s on one shared H100.", "rev-vdW-DF2 relaxation of a held top in our DFT code, with the learned potential PET-MAD choosing the steps (80 atoms): 220 s on 16 vCPUs (Intel Xeon).", "rev-vdW-DF2 force constants of an adsorbate by finite differences in our DFT code, 3 runs (80 atoms): 449 to 2,061 s each on 16 vCPUs (AMD EPYC, Intel Xeon)."]}